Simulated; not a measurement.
{"material": "WSi₂N₄ on HfSe₂", "family": "stacked monolayers of unlike semiconductors", "design": {"first": "HfSe2", "second": "WSi2N4"}, "what": "The band offsets of one monolayer on another. The barrier for an electron is the second sheet's conduction edge less the first's, and for a hole the first's valence edge less the second's. Where a sheet's two faces are of different elements, the one named last faces the other sheet. A polar sheet's free structure may be given either way up. No sheet's stability was tested. Structures are Cartesian, in Å.", "method": "Each free sheet is relaxed in r²SCAN+rVV10 within its structure type, after a rough relaxation in PBEsol. Its band edges against the vacuum are HSE06's, with r²SCAN's shift by spin–orbit coupling. A slightly strained common cell, relaxed in r²SCAN+rVV10, adds the dipole that joining makes. It stands for a twisted or incommensurate stack, on which the spacing and binding depend. The sheets' mixing of states and screening of each other are left out, as are excitons, and an alloy is one ordered cell. All is in VASP, without spin polarisation.", "check_against_measurements": {"summary": "No barrier for electrons was scored against a measurement in this family. Five between dichalcogenides of Mo, W or Pt were missed by 0.07 eV on average (Baranowski 2017, Li 2021, Catanzaro 2023, Zhao 2024, Zhang 2025). The one that was found for another sheet, from MoS₂ into BN, is converted from two measurements for holes that disagree (Xing 2020, Huberich 2026), and the calculation is 1.3 eV under their mean. The barrier for holes failed its check, mostly through doubtful measurements that it missed by up to 2.8 eV, as from WSe₂ into SnS₂ (Zribi 2019). It was 0.4 to 0.5 eV too small into BN from three dichalcogenides (Ulstrup 2019, Sushko 2020, Magorrian 2022), and 0.4 too large from MoSe₂ into PbI₂ (Xiao 2020). From WS₂ into GaS it is 0.97 eV, against 0.58 for stoichiometric GaS and 0.92 for a sulphur-poor film (Lu 2021). The least change below is a guess from those misses. No binding energy was checked.", "properties": {"barrier for electrons": {"bar": "unchecked", "least_change_taken_as_resolved": "0.6 eV"}}, "failed": {"barrier for holes": "an error in a change of 1.12 eV, against a bar of 0.35 and 1.07 for predicting no change, mostly through three doubtful measurements among nine"}}, "caution": "Some of these results are doubtful; see the notes after them.", "first": {"name": "HfSe2", "formula": "HfSe2", "structure_type": "octahedra, like CdI₂", "edges_against_the_facing_vacuum_eV": {"r2SCAN": {"valence": -5.887, "conduction": -4.928}, "HSE06": {"valence": -6.115, "conduction": -4.794}, "HSE06_with_spin_orbit_shift": {"valence": -5.924, "conduction": -4.792}}, "edges_in_this_cell's_zone": ["Γ", "M"], "gap_eV": 1.132, "least_direct_gap_eV": 2.052, "vacuum_rise_from_far_to_facing_side_eV": -0.0, "before_relaxing": {"symbols": ["Se", "Hf", "Se"], "cell": [[3.861, 0.0, 0.0], [-1.9305, 3.343724, 0.0], [0.0, 0.0, 17.046895]], "positions": [[-0.0, 2.229149, 7.0], [0.0, 0.0, 8.523448], [1.9305, 1.114575, 10.046895]]}, "relaxed": {"symbols": ["Se", "Hf", "Se"], "cell": [[3.752469, 0.0, 0.0], [-1.876235, 3.249734, 0.0], [0.0, 0.0, 17.114778]], "positions": [[-0.0, 2.166489, 7.0], [-0.0, 0.0, 8.557389], [1.876235, 1.083245, 10.114778]]}}, "second": {"name": "WSi2N4", "formula": "WSi2N4", "structure_type": "seven planes, like MoSi₂N₄", "edges_against_the_facing_vacuum_eV": {"r2SCAN": {"valence": -5.199, "conduction": -2.913}, "HSE06": {"valence": -5.583, "conduction": -2.824}, "HSE06_with_spin_orbit_shift": {"valence": -5.598, "conduction": -2.868}}, "edges_in_this_cell's_zone": ["Γ", "K"], "gap_eV": 2.73, "least_direct_gap_eV": 2.76, "vacuum_rise_from_far_to_facing_side_eV": 0.0, "before_relaxing": {"symbols": ["N", "Si", "N", "W", "N", "Si", "N"], "cell": [[2.9484, 0.0, 0.0], [-1.4742, 2.553389, 0.0], [0.0, 0.0, 21.318539]], "positions": [[1.4742, 0.85113, 7.0], [0.0, 1.70226, 7.643982], [0.0, 1.70226, 9.463982], [0.0, 0.0, 10.659269], [0.0, 1.70226, 11.854557], [0.0, 1.70226, 13.674557], [1.4742, 0.85113, 14.318539]]}, "relaxed": {"symbols": ["N", "Si", "N", "W", "N", "Si", "N"], "cell": [[2.895136, 0.0, 0.0], [-1.447568, 2.507261, 0.0], [0.0, 0.0, 20.969224]], "positions": [[1.447568, 0.835754, 7.0], [0.0, 1.671507, 7.492922], [0.0, 1.671507, 9.227917], [0.0, -0.0, 10.484612], [0.0, 1.671507, 11.741307], [0.0, 1.671507, 13.476302], [1.447568, 0.835754, 13.969224]]}}, "alignment": "type II, with electrons in HfSe₂ and holes in WSi₂N₄, 0.92 eV apart", "barriers_from_first_into_second_eV": {"electron": 1.806, "hole": -0.207}, "stack": {"principal_strains": [[0.0104, 0.0104], [-0.0101, -0.0101]], "spacing_A": 3.383, "rigid_binding_meV_per_A2": 16.76, "rise_of_second_sheet_by_the_dipole_eV": -0.118, "before_relaxing": {"symbols": ["Se", "Hf", "Se", "Se", "Hf", "Se", "Se", "Hf", "Se", "Se", "Hf", "Se", "N", "Si", "N", "W", "N", "Si", "N", "N", "Si", "N", "W", "N", "Si", "N", "N", "Si", "N", "W", "N", "Si", "N", "N", "Si", "N", "W", "N", "Si", "N", "N", "Si", "N", "W", "N", "Si", "N", "N", "Si", "N", "W", "N", "Si", "N", "N", "Si", "N", "W", "N", "Si", "N"], "cell": [[7.582769, 0.0, 0.0], [-3.791385, 6.566871, 0.0], [0.0, 0.0, 27.216002]], "positions": [[0.0, 2.188957, 7.0], [0.0, 0.0, 8.557389], [1.895693, 1.094479, 10.114778], [-1.895693, 5.472392, 7.0], [-1.895693, 3.283436, 8.557389], [0.0, 4.377914, 10.114778], [3.791385, 2.188957, 7.0], [3.791385, 0.0, 8.557389], [5.687078, 1.094479, 10.114778], [1.895692, 5.472392, 7.0], [1.895692, 3.283436, 8.557389], [3.791385, 4.377914, 10.114778], [3.018131, 3.609789, 20.216002], [4.101384, 2.358957, 19.72308], [4.101384, 2.358957, 17.988085], [4.643011, 3.922498, 16.73139], [4.101384, 2.358957, 15.474695], [4.101384, 2.358957, 13.7397], [3.018131, 3.609789, 13.246778], [3.559758, 0.795416, 20.216002], [0.851626, 6.111455, 19.72308], [0.851626, 6.111455, 17.988085], [5.184637, 1.108124, 16.73139], [0.851626, 6.111455, 15.474695], [0.851626, 6.111455, 13.7397], [3.559758, 0.795416, 13.246778], [0.309999, 4.547914, 20.216002], [1.393252, 3.297082, 19.72308], [1.393252, 3.297082, 17.988085], [1.934879, 4.860622, 16.73139], [1.393252, 3.297082, 15.474695], [1.393252, 3.297082, 13.7397], [0.309999, 4.547914, 13.246778], [0.851626, 1.73354, 20.216002], [1.934879, 0.482708, 19.72308], [1.934879, 0.482708, 17.988085], [2.476505, 2.046249, 16.73139], [1.934879, 0.482708, 15.474695], [1.934879, 0.482708, 13.7397], [0.851626, 1.73354, 13.246778], [-2.398133, 5.486038, 20.216002], [-1.314879, 4.235206, 19.72308], [-1.314879, 4.235206, 17.988085], [-0.773253, 5.798747, 16.73139], [-1.314879, 4.235206, 15.474695], [-1.314879, 4.235206, 13.7397], [-2.398133, 5.486038, 13.246778], [5.726263, 2.671665, 20.216002], [6.809516, 1.420833, 19.72308], [6.809516, 1.420833, 17.988085], [-0.231627, 2.984373, 16.73139], [6.809516, 1.420833, 15.474695], [6.809516, 1.420833, 13.7397], [5.726263, 2.671665, 13.246778], [2.476505, 6.424163, 20.216002], [3.559758, 5.173331, 19.72308], [3.559758, 5.173331, 17.988085], [0.31, 0.17, 16.73139], [3.559758, 5.173331, 15.474695], [3.559758, 5.173331, 13.7397], [2.476505, 6.424163, 13.246778]]}, "relaxed": {"symbols": ["Se", "Hf", "Se", "Se", "Hf", "Se", "Se", "Hf", "Se", "Se", "Hf", "Se", "N", "Si", "N", "W", "N", "Si", "N", "N", "Si", "N", "W", "N", "Si", "N", "N", "Si", "N", "W", "N", "Si", "N", "N", "Si", "N", "W", "N", "Si", "N", "N", "Si", "N", "W", "N", "Si", "N", "N", "Si", "N", "W", "N", "Si", "N", "N", "Si", "N", "W", "N", "Si", "N"], "cell": [[7.582769, 0.0, 0.0], [-3.791385, 6.566871, 0.0], [0.0, 0.0, 27.45565]], "positions": [[2.1e-05, 2.188545, 7.000526], [0.000155, 1.5e-05, 8.540227], [1.896928, 1.093358, 10.07855], [-1.895921, 5.472915, 7.0], [5.68668, 3.284044, 8.539366], [-0.001601, 4.376824, 10.073199], [3.790936, 2.189058, 7.00064], [3.791855, -0.000252, 8.539596], [5.686317, 1.095077, 10.078672], [1.896007, 5.472211, 7.000729], [1.895175, 3.283002, 8.539715], [3.792575, 4.379824, 10.0778], [3.018265, 3.610026, 20.455477], [4.101176, 2.35913, 19.952108], [4.100918, 2.358969, 18.220383], [4.642948, 3.921929, 16.956349], [4.101268, 2.358493, 15.692092], [4.101538, 2.358524, 13.960548], [3.016933, 3.607889, 13.46154], [3.559888, 0.795192, 20.455082], [0.851502, 6.11145, 19.952177], [0.851338, 6.111538, 18.220623], [5.184251, 1.107929, 16.956873], [0.851743, 6.11252, 15.693196], [0.852615, 6.112278, 13.962288], [3.561195, 0.79477, 13.456851], [0.309919, 4.54772, 20.45565], [1.393525, 3.297308, 19.951773], [1.393446, 3.297593, 18.220421], [1.934823, 4.860667, 16.956569], [1.393516, 3.296711, 15.694333], [1.393308, 3.297008, 13.964244], [0.311274, 4.548501, 13.467243], [0.851803, 1.733501, 20.45468], [1.934974, 0.482805, 19.951167], [1.934345, 0.482621, 18.219745], [2.476413, 2.046255, 16.956568], [1.934419, 0.482916, 15.691122], [1.934948, 0.483314, 13.958979], [0.849989, 1.734793, 13.459803], [-2.398173, 5.486631, 20.454784], [-1.31489, 4.23491, 19.951786], [-1.314723, 4.234922, 18.220308], [-0.773244, 5.798832, 16.956064], [-1.315251, 4.234886, 15.692679], [-1.314791, 4.235396, 13.961383], [-2.396961, 5.486584, 13.455779], [5.726523, 2.671585, 20.455243], [-0.773073, 1.420881, 19.95199], [-0.773225, 1.420669, 18.220174], [-0.231961, 2.984512, 16.956729], [-0.773851, 1.420798, 15.692037], [-0.77381, 1.420922, 13.960179], [5.726406, 2.673283, 13.457554], [2.476347, 6.424357, 20.455393], [3.559716, 5.173349, 19.951719], [3.559653, 5.173042, 18.219964], [0.309158, 0.169628, 16.955703], [3.560321, 5.172571, 15.691653], [3.560419, 5.17257, 13.959729], [2.477213, 6.423011, 13.458511]]}}, "notes_on_the_results": {"warnings": ["One barrier is too near zero for this method to settle the type of alignment."]}, "run_times": ["r²SCAN+rVV10 relaxation of a free sheet in VASP, on 9×9 k-points (3 atoms): 416 s on 16 vCPUs (AMD EPYC).", "r²SCAN and HSE06 bands of a free sheet in VASP, on 12×12 k-points (3 atoms): 106 s on 16 vCPUs (Intel Xeon).", "r²SCAN bands of a free sheet with spin–orbit coupling in VASP, on 24×24 k-points (3 atoms): 241 s on 16 vCPUs (AMD EPYC).", "r²SCAN+rVV10 relaxation of a free sheet in VASP, on 11×11 k-points (7 atoms): 219 s on 16 vCPUs (AMD EPYC).", "r²SCAN and HSE06 bands of a free sheet in VASP, on 18×18 k-points (7 atoms): 476 s on 16 vCPUs (Intel Xeon).", "r²SCAN bands of a free sheet with spin–orbit coupling in VASP, on 36×36 k-points (7 atoms): 925 s on 16 vCPUs (AMD EPYC).", "r²SCAN+rVV10 search for the stack's spacing in VASP, on 3×3 k-points (61 atoms): 830 s on 16 vCPUs (AMD EPYC).", "r²SCAN+rVV10 relaxation of the stack in VASP, on 3×3 k-points (61 atoms): 1,450 s on 16 vCPUs (AMD EPYC).", "r²SCAN+rVV10 energy and dipole of the stack in VASP, on 3×3 k-points (61 atoms): 525 s on 16 vCPUs (AMD EPYC).", "r²SCAN+rVV10 energy and dipole of the stack's lower sheet in VASP, on 3×3 k-points (12 atoms): 281 s on 16 vCPUs (Intel Xeon).", "r²SCAN+rVV10 energy and dipole of the stack's upper sheet in VASP, on 3×3 k-points (49 atoms): 362 s on 16 vCPUs (AMD EPYC)."]}